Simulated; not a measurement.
{"formula": "Al4CO4", "space_group": "Cmc2_1", "property": "point defect", "of": {"defect": "interstitial C"}, "method": {"name": "HSE06 supercell at one k-point, with the atoms held where r²SCAN left them after a search in PBEsol, and corrected for its size", "program": "VASP 6.6.1, with our DFT code for the band gap and the permittivities, and pydefect 0.10.1 for the correction", "known_error": "This sort of defect wasn't checked systematically, but donors' levels deeper than 0.1 eV were 0.3 eV from measured ones on average, and anion vacancies' 0.5 eV."}, "notes": ["Charges from +4 to −2 were calculated, in a supercell of 72 atoms whose images lie 10.3 Å apart. There, at one mean-value k-point, away from Γ, VASP relaxed 39 defect structures with PBEsol, and then, with r²SCAN, the best at each charge that the defect held. A relaxation stops, often at its first step in the second functional, once it is predicted to gain under 4 meV more in the first or 8 meV in the second, and that gain is counted. One that runs out of steps may have up to 50 meV left. The size correction (after Kumagai and Oba) uses a static permittivity of 5.7 to 6.3 by axis.", "Each charge's spin was chosen in PBEsol, at a k-point that splits degenerate levels, so a higher one may be the true one. Only its likeliest places were calculated, so a lower one may have been missed. Only the nearest neighbours are listed, so longer bonds may be left out.", "The remaining notes are on the crystal's structure and ground state.", "The gap in r²SCAN is typically 20 to 30% too narrow, by our tests."], "caution": "Some of these results are doubtful; see the notes after them.", "values": {"host_band_gap_eV": 5.18, "stable_charges": [2, 1, 0, -1, -2], "transition_levels": [{"charges": "+2/+1", "above_valence_band_eV": 1.92, "below_conduction_band_eV": 3.26}, {"charges": "+1/0", "above_valence_band_eV": 2.94, "below_conduction_band_eV": 2.25}, {"charges": "0/-1", "above_valence_band_eV": 4.4, "below_conduction_band_eV": 0.78}, {"charges": "-1/-2", "above_valence_band_eV": 4.68, "below_conduction_band_eV": 0.51}]}, "structure": {"cell": {"a": 5.738, "b": 8.539, "c": 9.095}, "sites": [["Al", "4a", 0, 0.0619, 0], ["Al", "4a", 0, 0.3986, 0.0804], ["Al", "8b", 0.2288, 0.3359, 0.7904], ["C", "4a", 0, 0.1952, 0.1747], ["O", "4a", 0, 0.1952, 0.8448], ["O", "4a", 0, 0.4418, 0.7008], ["O", "8b", 0.2449, 0.0652, 0.4661]], "relaxed_in": "r²SCAN", "starting_structure": "a measured one from the Crystallography Open Database"}, "ground_state": {"method": "r²SCAN", "program": "our DFT code", "energy_above_hull_meV_per_atom": 0, "magnetic_order": "none"}, "notes_on_the_results": {"notes": ["VASP then ran HSE06 on five of the defect's structures and on the perfect cell, with the atoms held. Those are the states that were stable in r²SCAN or might become so, and the hybrid hasn't tested any other charge. The valence-band top is the perfect cell's highest level, moved by r²SCAN's step from its k-point to the true top, and the gap of 5.2 eV is HSE06's by our DFT code.", "As the Fermi level rises through the gap, the defect's charge goes from +2 to +1, then 0, then −1, then −2. (+2/+1) lies 1.92 eV above the valence-band top and 3.26 eV below the conduction-band bottom. (+1/0) lies 2.94 eV above the valence-band top and 2.25 eV below the conduction-band bottom. (0/−1) lies 4.40 eV above the valence-band top and 0.78 eV below the conduction-band bottom. (−1/−2) lies 4.68 eV above the valence-band top and 0.51 eV below the conduction-band bottom.", "Counting from the valence-band top, the study from r²SCAN's energies, in the same gap, has (+2/+1) at 1.93 eV; (+1/0) at 2.88 eV; (0/−1) at 4.46 eV; (−1/−2) at 4.88 eV.", "At a charge of +2, it has 1 C at 1.25 Å. At a charge of +1, with one unpaired electron and 72% of the atoms' spin on two C, it has 1 C at 1.32 Å. At a charge of 0, with two unpaired electrons and 77% of the atoms' spin on two C, it has 1 C at 1.42 Å. At a charge of −1, with one unpaired electron and 81% of the atoms' spin on two C, it has 1 C at 1.56 Å and 1 Al at 1.87 Å. At a charge of −2, it has 1 O at 1.52 Å, and one O atom has moved 1.8 Å away from it.", "At a charge of +2, HSE06 leaves a force of 0.7 eV/Å, net of any in the perfect cell, on an atom, so that state might gain up to some tenths of an eV by relaxing.", "HSE06 often makes so wide a gap too narrow, by a few tenths of an eV or, in the widest, by over 2 eV, so levels may lie further from one edge or both than is given, and one just inside the true gap may be missed."]}, "run_times": {"this_property": ["Our DFT code, r²SCAN single point (18 atoms, 48 k-points): 21 s on 4 vCPUs (Intel Xeon).", "Our DFT code, HSE06 single point with band energies (18 atoms, 32 k-points, bands at 2 k-points): 55 s on 16 vCPUs (Intel Xeon).", "Our DFT code, r²SCAN single point with band energies (18 atoms, 108 k-points, bands at 4 k-points): 9 s on 4 vCPUs (AMD EPYC).", "Our DFT code, r²SCAN DFPT Γ-point phonons, permittivity and Born charges with their ground state (18 atoms, 48 k-points, further k-points of its own for the field's response): 18 s on 16 vCPUs (AMD EPYC).", "pydefect, finite-size charge corrections, 40 runs: 2 to 3 s each on 4 vCPUs (AMD EPYC), summing to 1.8 min.", "Its runs, timed or not, include those on the perfect crystal, and the semilocal search for the defect's structures."]}}